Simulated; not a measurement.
{"formula": "BiF3", "space_group": "Pnma", "property": "lattice thermal conductivity", "of": {"temperature_K": 600}, "method": {"name": "the phonons' Boltzmann equation with three-phonon, four-phonon and isotope scattering, and wave-like tunnelling between branches, on forces from r²SCAN", "program": "The DFT code, phono3py 4.13 and FourPhonon 1.3, with our own scripts for the force constants", "known_error": "In our tests near 300 K, some in PBEsol, crystals that were too anharmonic for this method or had imaginary modes came out at 0.3 to 4 times the measured value."}, "notes": ["Wavevectors q are in the reciprocal axes of the conventional cell.", "The vibrations are calculated without spin–orbit coupling, which can shift them with such heavy atoms.", "The remaining notes are on the crystal's structure and ground state.", "Without spin–orbit coupling, the gap in r²SCAN of a compound of Pb, Bi or Po can be far wider than the real one, as it is in PbTe and Bi₂Te₃.", "With spin–orbit coupling a gap in r²SCAN is usually too narrow, so it needn't be nearer the real one than the gap without."], "caution": "Some of these results are doubtful; see the notes after them.", "structure": {"cell": {"a": 6.554, "b": 7.05, "c": 4.814}, "sites": [["Bi", "4c", 0.1373, 0.25, 0.0358], ["F", "4c", 0.4633, 0.25, 0.8759], ["F", "8d", 0.1641, 0.5593, 0.8592]], "relaxed_in": "r²SCAN", "starting_structure": "a calculated one from the Materials Project"}, "values": {"conductivity_W_per_m_K": null}, "ground_state": {"method": "r²SCAN", "program": "dft", "energy_above_hull_meV_per_atom": 0, "magnetic_order": "none"}, "notes_on_the_results": {"notes": ["The conductivity isn't settled, since at 600 K the calculated widths of its phonons are on average 18.5% of their frequencies, counting none as over 100%, and we trust this perturbation theory only up to 8%. The fitted force constants give no imaginary phonon.", "The solution itself came to 1.23 W/(m K), as a mean over directions. That and the figures below may be far off, and count as no values. In our tests, crystals that were too anharmonic mostly came out at 0.4 to 0.9 times their measured conductivities, but CuI at 4 times. The force constants were fitted to the forces in 86 randomly displaced supercells, with Born charges found by perturbation theory with r²SCAN.", "By direction, the solution came to 1.41 W/(m K) along a, 1.28 along b and 1.00 along c.", "The heat capacity is 2.91 MJ/(m³ K). In displacements as large as classical thermal motion's, the cubic forces are 26% of the harmonic ones. The strongest bonds set that figure, which says little of a loosely held atom. Over all the modes, most of which carry little heat, the phonons' widths are on average 18.5% of their frequencies. Four-phonon collisions make 22% of the scattering of those that carry the heat.", "Half of the heat is carried by phonons below 46 cm⁻¹, and nine tenths below 224, in a spectrum that reaches 475. Half is carried by free paths of over 1.9 nm, in modes that hold 1.8% of the heat capacity. Half is carried by phonons that are faster than 1.9 km/s, and half by those that live longer than 1.0 ps. These medians follow whichever modes still carry the heat, so more scattering can raise them.", "By frequency, in steps of 50 cm⁻¹ from zero, the shares of the heat are 53, 24, 6, 5, 4 and 3%, with 5% above 300. By branch, counted from the lowest at each wavevector, the first 6 carry 26, 20, 14, 5, 4 and 4%, and the other 42 together 28%.", "These are the 8 modes with the largest shares of the heat on this mesh of 441 wavevectors, each with its number of equivalent wavevectors, its frequency, speed and lifetime, and their joint share: branch 1 at q = (1/7, 1/7, 1/9), ×8, 20 cm⁻¹, 2.1 km/s, 6.8 ps, 2.6%; branch 3 at q = (1/7, 0, 0), ×2, 30 cm⁻¹, 4.0 km/s, 5.3 ps, 2.4%; branch 2 at q = (1/7, 0, 0), ×2, 21 cm⁻¹, 2.8 km/s, 8.4 ps, 1.9%; branch 2 at q = (0, 1/7, 0), ×2, 15 cm⁻¹, 2.1 km/s, 16 ps, 1.9%; branch 3 at q = (0, 0, 1/9), ×2, 22 cm⁻¹, 2.7 km/s, 8.2 ps, 1.9%; branch 1 at q = (1/7, 0, 1/9), ×4, 14 cm⁻¹, 1.7 km/s, 12 ps, 1.8%; branch 2 at q = (0, 1/7, 1/9), ×4, 26 cm⁻¹, 2.4 km/s, 5.6 ps, 1.6%; branch 1 at q = (1/7, 0, 0), ×2, 15 cm⁻¹, 2.0 km/s, 13 ps, 1.6%. The modes nearest Γ also stand for the longer waves that the mesh misses, so their shares, and those of the lowest frequencies, depend on the mesh. The four-phonon rates are sampled at random, so the lifetime and share of a mode that is scattered mostly that way can be far off.", "It would be 13% higher without four-phonon scattering, the same with one isotope of each element, and the same by relaxation times. Tunnelling between modes gives 57% of it, or 0.70 W/(m K), which is left out of the shares of the heat above. Our own correction for the longest sound waves, which phono3py's mesh samples poorly, gives 5% of the conductivity. In grains of 100 nm, whose walls scatter every phonon, it is 1.20 W/(m K), or 98% as much. Of the heat in those grains, tunnelling aside, half is carried below 49 cm⁻¹ and nine tenths below 232, and the lowest three branches carry 57%. With the bulk crystal's tunnelling, the conductivity within such a grain is 1.37 W/(m K) along a, 1.25 along b and 0.98 along c. Tunnelling isn't calculated again for the mean values without four-phonon scattering, with one isotope of each element and in grains, but is held at 0.70 W/(m K).", "By the fitted force constants, the lowest optical mode at Γ is 46 cm⁻¹, moving the atoms mostly along a, with 98% of its kinetic energy on Bi; and the lowest mode of the waves that double the cell, at q = (1/2, 0, 1/2), is 37 cm⁻¹, with 91% of its kinetic energy on Bi. Under 40 cm⁻¹ the fit can be off by tens of cm⁻¹, and can hide a weak instability.", "At 600 K its phonons are strongly damped. Heat then also shifts their frequencies, which is left out, and can change the value by a third or more.", "A separate calculation of its harmonic spectrum, by frozen waves, found no imaginary mode at its own wavevectors."]}, "run_times": {"this_property": ["Drawing of randomly displaced supercells: 2 s on 4 vCPUs (AMD EPYC).", "r²SCAN single point, 28 runs: from 15 s (48 atoms, 4 k-points) to 30 s (64 atoms, 4 k-points) on 4 vCPUs (AMD EPYC), summing to 11 min.", "r²SCAN single point, 62 runs: from 10 s (48 atoms, 12 k-points) to 25 s (80 atoms, 2×2×2 k-mesh) on 16 vCPUs (AMD EPYC), summing to 16 min.", "r²SCAN DFPT permittivity and Born charges with their ground state (16 atoms, 48 k-points, further k-points of its own for the field's response): 11 s on 16 vCPUs (AMD EPYC).", "phono3py and FourPhonon, phonon Boltzmann transport with three-phonon scattering and randomly sampled four-phonon processes, after a fit of force constants to given forces (16 atoms, 441 three-phonon q-points): 3.2 min on 16 vCPUs (AMD EPYC).", "Together these used 5.8 vCPU-hours."]}}